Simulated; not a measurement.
{"formula": "Ag2GeS3", "space_group": "Cmc2_1", "property": "point defect", "of": {"defect": "Al on Ge's site"}, "method": {"name": "r²SCAN supercell at one k-point, searched from several starting structures in PBEsol, corrected for its size, and set against HSE06's band edges", "program": "VASP 6.6.1, with our DFT code for the band edges and the permittivity, and pydefect 0.10.1 for the correction", "known_error": "Twenty-four acceptors' levels were 0.26 eV from measured ones on average, and mostly too deep; formation energies were 0.5 eV off for Schottky and Frenkel pairs, nearly all in halides, and a like calculation of neutral oxygen vacancies was 0.8 eV off."}, "notes": ["Charges from +1 to −1 were calculated, in a supercell of 48 atoms whose images lie 9.5 Å apart. There, at one mean-value k-point, away from Γ, VASP relaxed seven defect structures with PBEsol, and then, with r²SCAN, the best at each charge that the defect held. A relaxation stops, often at its first step in the second functional, once it is predicted to gain under 4 meV more in the first or 8 meV in the second, and that gain is counted. One that runs out of steps may have up to 50 meV left. The size correction (after Kumagai and Oba) uses a static permittivity of 9.7 to 11.6 by axis.", "The remaining notes are on the crystal's structure and ground state.", "r²SCAN puts Cu's and Ag's filled d levels too high, so such a compound's gap is typically 0.6 to 1.1 eV too narrow, and can close."], "caution": "The crystal's structure or ground state is in some doubt; see the notes after the results.", "values": {"host_band_gap_eV": 1.64, "stable_charges": [1, 0, -1], "transition_levels": [{"charges": "+1/0", "above_valence_band_eV": 0.06, "below_conduction_band_eV": 1.58}, {"charges": "0/-1", "above_valence_band_eV": 0.12, "below_conduction_band_eV": 1.52, "kind": "shallow acceptor"}], "formation_energy_with_fermi_level_at_valence_band_top_eV": {"+1": 1.0, "0": 1.05, "-1": 1.17}, "formation_energy_with_fermi_level_in_mid_gap_eV": 0.36, "growth_for_these_energies": {"favours_the_defect": "most", "chemical_potentials_from_elements_at_0_K_eV": {"Al": -3.37, "Ge": -1.21}, "in_equilibrium_with": ["elemental S", "solid Ag₁₀Ge₃S₁₁ (structure by analogy)", "solid AgAlS₂ from the Materials Project"]}}, "structure": {"cell": {"a": 11.814, "b": 7.04, "c": 6.451}, "sites": [["Ag", "8b", 0.1549, 0.1475, 0], ["Ge", "4a", 0, 0.3407, 0.4713], ["S", "4a", 0, 0.3592, 0.8348], ["S", "8b", 0.1565, 0.1956, 0.3889]], "relaxed_in": "r²SCAN", "starting_structure": "a calculated one from the Materials Project"}, "ground_state": {"method": "r²SCAN", "program": "our DFT code", "energy_above_hull_meV_per_atom": 5, "magnetic_order": "none"}, "notes_on_the_results": {"notes": ["Aligned by the mean electrostatic potential, HSE06's valence-band top lies 0.50 eV below r²SCAN's, and its conduction-band bottom 0.21 eV above r²SCAN's, whose gap is 0.93 eV with the supercell's settings. Unless it is said below, a deep level stays put while those edges move, so its depth changes by that edge's shift.", "The level (0/−1) is shallow: no deeper state of its hole was found by a search that began in PBEsol, and a hydrogen-like model with a calculated band mass of 0.92 free-electron masses binds it by roughly 0.12 eV.", "At a charge of −1, it has 4 S at 2.18 to 2.35 Å, where Ge had 4 S at 2.18 to 2.35 Å. At a charge of +1, it has 4 S at 2.21 to 2.25 Å, where Ge had 4 S at 2.18 to 2.35 Å, and lies 0.4 Å off the site, and 2 S atoms have moved 0.9 Å off their sites.", "These further numbers aren't settled. A state at a charge of 0 isn't counted, since some of the charge is in a band. If it is counted, then by r²SCAN's own states, at +1, 0 and −1, (+1/0) lies 0.09 eV above the valence-band top, and (0/−1) lies 0.09 eV above the valence-band top. A carrier in a wide orbital is counted from its band edge there, and moves with it from r²SCAN to HSE06. The energy of so spread a hole depends on the cell. At its one k-point, the perfect crystal's highest filled level lies 0.14 eV below the valence-band top.", "With the Fermi level less than 0.46 eV below the conduction-band bottom its energy is below zero, so it would form until it had pushed the Fermi level back.", "The level (+1/0) lies so near the valence-band top that the charge +1 may not be stable. This Al has no valence electron left to give once the defect's charge is −1, so at +1 the further holes are on the host's atoms, some of which may have formed a new bond. Only the nearest neighbours are listed, so longer bonds may be left out.", "The remaining notes are on the crystal's structure and ground state.", "The crystal lies 5 meV per atom above another structure of this formula, one from our own calculations in space group Cc."]}, "run_times": {"this_property": ["Our DFT code, r²SCAN single point (12 atoms, 36 k-points): 9 s on 4 vCPUs (AMD EPYC).", "Our DFT code, HSE06 single point with band energies (12 atoms, 64 k-points, bands at 1 k-point): 72 s on 16 vCPUs (AMD EPYC).", "Our DFT code, r²SCAN single point with band energies (12 atoms, 105 k-points, bands at 4 k-points): 18 s on 4 vCPUs (AMD EPYC).", "Our DFT code, r²SCAN DFPT Γ-point phonons, permittivity and Born charges with their ground state (12 atoms, 96 k-points, further k-points of its own for the field's response): 1.7 min on 16 vCPUs (AMD EPYC).", "pydefect, finite-size charge corrections, 6 runs: 2 to 3 s each on 4 vCPUs (Intel Xeon), summing to 13 s.", "Its runs, timed or not, include those on the perfect crystal, and any on an element, but not those behind its hull of competing phases."]}}